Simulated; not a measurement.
{"material": "amorphous B₀.₅Si₀.₅O₁.₀₇N₀.₄₆ on GaN", "family": "amorphous insulators on GaN and silicon carbide", "design": {"channel": "GaN", "host": "B", "guest": "Si", "share": 0.5, "nitrogen": 0.3}, "what": "one cell of amorphous B₀.₅Si₀.₅O₁.₀₇N₀.₄₆", "formula": "B25N23O53Si25", "method": "Quenched from the melt with the learned potential PET-MAD, which also gave the vibrations, and relaxed with its cell in r²SCAN (our DFT code). The gap with vibrations is from one snapshot, so its difference from the gap at rest is noisy. A gap is at Γ. It passes over one filled level for every 20 anions, and up to as many empty ones that are spread over fewer than ten atoms. The optical permittivity is from r²SCAN in VASP.", "check_against_measurements": {"summary": "Barriers for holes were compared with 18 photoemission values from three groups, mostly of simple oxides on GaN. A change of insulator within one group's values was 0.63 eV off, against 1.03 eV for predicting no change, but among the metal oxides alone it was hardly better than predicting no change. Barriers for electrons failed the same check (1.6 eV off, no better than no change), and oxynitrides, the interface's own dipole and the other properties are unchecked.", "properties": {"barrier for holes": {"bar": "missed, with an error in a change of 0.63 eV, where 0.5 was allowed and predicting no change gives 1.03", "least_change_taken_as_resolved": "0.65 eV"}}, "failed": {"barrier for electrons": "an error in a change of 1.63 eV, against a bar of 0.50 and 1.60 for predicting no change"}}, "known_limit": "Against 12 measured cases on GaN and SiC, ten of this method's conduction edges were within about 0.8 eV, as often high as low. MgO's was about 3 eV too low, and that of an oxide of Al and Ti 1.5 eV too high. So a change in the barrier for electrons between insulators was no better than predicting none.", "caveats": ["By our own rule, a cell is partly crystallised if its cations' strongest Bragg peak is over half a perfect crystal's. Glassy ones have 0.15 to 0.4 of it, and some lie between.", "The hybrid's gaps of these glasses can miss those of real films by about 2 eV either way. Silica's is 9.9 eV against a measured 8.9 (Afanas'ev and Stesmans, 2000), and MgO's barriers on GaN are 2.3 eV for holes and 0.1 for electrons, against a measured 1.2 and 2.8 (Supardan and colleagues, 2019)."], "quench_ps": 13.8, "partly_crystallised": false, "density_g_cm3": 2.109, "optical_permittivity_zz": 2.482, "gap_ev": {"r2scan": 4.809, "hse06": 5.742, "dielectric_dependent_pbe0": 7.834, "dielectric_dependent_pbe0_with_vibrations": 7.715}, "cations": {"B": {"anions_around": 2.84, "median_bond_angstrom": 1.382}, "Si": {"anions_around": 4.0, "median_bond_angstrom": 1.635}}, "largest_force_left_ev_angstrom": 0.046, "structure_from_learned_potential": {"lattice_angstrom": [[11.91, 0.0, 0.0], [0.0, 11.91, 0.0], [0.0, 0.0, 11.91]], "sites_fractional": [["Si", 0.6083, 0.7945, 0.2763], ["N", 0.0779, 0.8569, 0.2923], ["O", 0.7182, 0.1382, 0.4077], ["O", 0.9494, 0.2874, 0.9714], ["O", 0.7668, 0.3253, 0.5018], ["B", 0.637, 0.0688, 0.1213], ["O", 0.2313, 0.8719, 0.4336], ["Si", 0.0828, 0.6432, 0.7691], ["O", 0.2154, 0.3706, 0.2135], ["B", 0.5871, 0.8919, 0.4782], ["Si", 0.8685, 0.7579, 0.8829], ["N", 0.2682, 0.3193, 0.8358], ["O", 0.8777, 0.9196, 0.5987], ["B", 0.686, 0.4046, 0.5111], ["O", 0.8241, 0.8185, 0.9931], ["B", 0.4454, 0.1429, 0.0133], ["B", 0.0731, 0.1213, 0.3627], ["N", 0.074, 0.7541, 0.4777], ["B", 0.1142, 0.7506, 0.5862], ["B", 0.1325, 0.8274, 0.3954], ["B", 0.4932, 0.4643, 0.8169], ["B", 0.8526, 0.2283, 0.0376], ["N", 0.7905, 0.6408, 0.857], ["Si", 0.8139, 0.8362, 0.5125], ["Si", 0.943, 0.3179, 0.8324], ["O", 0.5737, 0.6791, 0.9404], ["O", 0.1891, 0.0033, 0.8895], ["B", 0.484, 0.1813, 0.1988], ["Si", 0.9747, 0.0523, 0.1518], ["O", 0.5752, 0.9973, 0.5366], ["B", 0.3027, 0.3076, 0.1982], ["O", 0.3837, 0.6536, 0.0679], ["O", 0.343, 0.6634, 0.4947], ["O", 0.8744, 0.7115, 0.5225], ["N", 0.3647, 0.1202, 0.7608], ["O", 0.301, 0.0157, 0.5874], ["O", 0.0367, 0.2737, 0.1438], ["Si", 0.255, 0.0037, 0.4606], ["B", 0.5015, 0.381, 0.6381], ["O", 0.6918, 0.9916, 0.0532], ["Si", 0.3253, 0.0195, 0.8636], ["N", 0.0172, 0.4411, 0.2954], ["O", 0.4825, 0.8324, 0.4934], ["Si", 0.0891, 0.3315, 0.2567], ["Si", 0.3938, 0.2514, 0.8165], ["N", 0.6804, 0.4835, 0.0041], ["O", 0.474, 0.5438, 0.3584], ["N", 0.7534, 0.2799, 0.0493], ["N", 0.4695, 0.3627, 0.7562], ["O", 0.3016, 0.6491, 0.2721], ["O", 0.899, 0.1281, 0.0682], ["N", 0.079, 0.3212, 0.7999], ["B", 0.3527, 0.0205, 0.6874], ["Si", 0.9482, 0.9254, 0.3013], ["O", 0.2685, 0.4776, 0.4182], ["O", 0.8616, 0.8776, 0.391], ["O", 0.9685, 0.5946, 0.7102], ["O", 0.3728, 0.7522, 0.8755], ["O", 0.1654, 0.5334, 0.783], ["N", 0.2851, 0.8491, 0.1589], ["Si", 0.6693, 0.5865, 0.9159], ["N", 0.1421, 0.2089, 0.9771], ["Si", 0.1878, 0.4019, 0.7452], ["B", 0.6631, 0.4822, 0.6907], ["Si", 0.7557, 0.1919, 0.5264], ["O", 0.427, 0.4015, 0.5562], ["Si", 0.3035, 0.3799, 0.5054], ["O", 0.5538, 0.6295, 0.5436], ["N", 0.3843, 0.243, 0.1785], ["B", 0.5721, 0.1034, 0.5643], ["O", 0.4228, 0.735, 0.6881], ["O", 0.8794, 0.4357, 0.8327], ["N", 0.3448, 0.0718, 0.9973], ["O", 0.7015, 0.81, 0.1774], ["N", 0.6167, 0.4067, 0.6151], ["N", 0.3688, 0.9234, 0.765], ["O", 0.3237, 0.2675, 0.4309], ["Si", 0.4509, 0.7206, 0.5566], ["O", 0.676, 0.4818, 0.4291], ["B", 0.6451, 0.133, 0.318], ["B", 0.7163, 0.3822, 0.0255], ["B", 0.1643, 0.2722, 0.8742], ["Si", 0.4232, 0.1717, 0.4132], ["O", 0.9002, 0.038, 0.7534], ["N", 0.5302, 0.1233, 0.103], ["O", 0.4645, 0.2246, 0.933], ["B", 0.049, 0.256, 0.0336], ["Si", 0.7759, 0.8922, 0.1006], ["O", 0.1002, 0.2328, 0.3479], ["B", 0.0589, 0.7464, 0.9872], ["O", 0.6095, 0.9025, 0.3579], ["O", 0.4286, 0.5264, 0.8861], ["B", 0.9649, 0.6998, 0.4559], ["O", 0.4831, 0.1728, 0.536], ["O", 0.2158, 0.3843, 0.6125], ["O", 0.1332, 0.0642, 0.4439], ["B", 0.8815, 0.1362, 0.6973], ["Si", 0.155, 0.8818, 0.1677], ["O", 0.0847, 0.7874, 0.0791], ["B", 0.987, 0.5372, 0.3275], ["O", 0.8751, 0.8422, 0.7794], ["N", 0.1133, 0.0157, 0.1104], ["Si", 0.1975, 0.075, 0.0087], ["O", 0.6837, 0.8309, 0.5309], ["O", 0.6903, 0.0887, 0.2225], ["Si", 0.5891, 0.5863, 0.4181], ["O", 0.7656, 0.5254, 0.6675], ["Si", 0.4374, 0.6547, 0.9452], ["O", 0.8721, 0.1476, 0.5832], ["O", 0.6489, 0.6809, 0.3433], ["O", 0.6603, 0.1584, 0.618], ["B", 0.3863, 0.8039, 0.772], ["N", 0.1423, 0.7416, 0.6902], ["N", 0.9861, 0.0682, 0.2972], ["Si", 0.3615, 0.7367, 0.1795], ["B", 0.8845, 0.9328, 0.7102], ["O", 0.8697, 0.2296, 0.7647], ["O", 0.9542, 0.6352, 0.3599], ["O", 0.4878, 0.7674, 0.2219], ["Si", 0.8545, 0.5502, 0.7656], ["O", 0.3503, 0.0598, 0.3828], ["N", 0.896, 0.9319, 0.1677], ["N", 0.016, 0.7045, 0.8921], ["N", 0.5297, 0.177, 0.3131], ["O", 0.6052, 0.5154, 0.7917], ["Si", 0.3458, 0.5856, 0.3823]]}, "structure_after_r2scan": {"lattice_angstrom": [[11.825, 0.416, 0.119], [0.416, 11.94, -0.017], [0.119, -0.017, 11.966]], "sites_fractional": [["Si", 0.6141, 0.796, 0.2836], ["N", 0.0846, 0.8607, 0.2888], ["O", 0.708, 0.1461, 0.4045], ["O", 0.9408, 0.283, 0.9608], ["O", 0.776, 0.317, 0.5096], ["B", 0.6326, 0.0715, 0.1226], ["O", 0.2316, 0.8795, 0.4343], ["Si", 0.0805, 0.6448, 0.7697], ["O", 0.1829, 0.373, 0.22], ["B", 0.6031, 0.8899, 0.4936], ["Si", 0.8631, 0.7495, 0.8888], ["N", 0.2738, 0.3245, 0.8438], ["O", 0.8931, 0.8895, 0.6015], ["B", 0.6992, 0.4064, 0.5169], ["O", 0.825, 0.8127, 0.0007], ["B", 0.4467, 0.1402, 0.0101], ["B", 0.054, 0.1236, 0.362], ["N", 0.0905, 0.7499, 0.4666], ["B", 0.1169, 0.7477, 0.5789], ["B", 0.142, 0.8299, 0.3905], ["B", 0.4974, 0.4675, 0.8215], ["B", 0.8446, 0.2233, 0.0253], ["N", 0.7952, 0.6293, 0.8704], ["Si", 0.8293, 0.8204, 0.508], ["Si", 0.947, 0.3095, 0.8204], ["O", 0.572, 0.6866, 0.9361], ["O", 0.1915, 0.0144, 0.888], ["B", 0.468, 0.1818, 0.2012], ["Si", 0.9695, 0.0537, 0.1482], ["O", 0.6221, 0.9941, 0.5522], ["B", 0.2765, 0.3095, 0.2052], ["O", 0.3938, 0.6587, 0.0724], ["O", 0.357, 0.6838, 0.4903], ["O", 0.8958, 0.694, 0.4975], ["N", 0.3685, 0.1237, 0.7562], ["O", 0.2812, 0.0253, 0.5903], ["O", 0.0174, 0.2682, 0.1387], ["Si", 0.2398, 0.0112, 0.4632], ["B", 0.5172, 0.378, 0.6436], ["O", 0.6908, 0.993, 0.0536], ["Si", 0.3277, 0.0268, 0.8587], ["N", 0.9642, 0.4332, 0.2846], ["O", 0.4936, 0.852, 0.5281], ["Si", 0.0565, 0.3287, 0.253], ["Si", 0.401, 0.2529, 0.8153], ["N", 0.6675, 0.4858, 0.0119], ["O", 0.4919, 0.5458, 0.364], ["N", 0.7412, 0.2746, 0.0378], ["N", 0.4782, 0.3659, 0.7604], ["O", 0.3141, 0.6544, 0.2763], ["O", 0.8952, 0.123, 0.0562], ["N", 0.0839, 0.3321, 0.8047], ["B", 0.3468, 0.0256, 0.6819], ["Si", 0.9487, 0.9273, 0.2989], ["O", 0.2901, 0.49, 0.4315], ["O", 0.867, 0.88, 0.3919], ["O", 0.971, 0.5876, 0.7183], ["O", 0.3665, 0.7616, 0.8789], ["O", 0.1723, 0.5393, 0.792], ["N", 0.2932, 0.8554, 0.1585], ["Si", 0.6681, 0.5853, 0.9201], ["N", 0.1431, 0.2168, 0.9795], ["Si", 0.1936, 0.408, 0.7527], ["B", 0.6654, 0.4969, 0.6909], ["Si", 0.7455, 0.1882, 0.5252], ["O", 0.445, 0.3755, 0.5577], ["Si", 0.3168, 0.3836, 0.5131], ["O", 0.5637, 0.6372, 0.5438], ["N", 0.3628, 0.2433, 0.1852], ["B", 0.5722, 0.0962, 0.5648], ["O", 0.417, 0.7306, 0.6927], ["O", 0.8628, 0.4184, 0.8055], ["N", 0.3478, 0.0746, 0.9925], ["O", 0.7069, 0.8171, 0.1859], ["N", 0.6265, 0.4181, 0.6193], ["N", 0.367, 0.9271, 0.7591], ["O", 0.3154, 0.2707, 0.4393], ["Si", 0.4582, 0.7315, 0.5631], ["O", 0.6966, 0.4833, 0.435], ["B", 0.6355, 0.1359, 0.3172], ["B", 0.7047, 0.3811, 0.024], ["B", 0.1693, 0.2802, 0.8799], ["Si", 0.4092, 0.1645, 0.4133], ["O", 0.8855, 0.0173, 0.7522], ["N", 0.5222, 0.1255, 0.1058], ["O", 0.4718, 0.2161, 0.9281], ["B", 0.0391, 0.2567, 0.0287], ["Si", 0.7781, 0.8938, 0.1048], ["O", 0.076, 0.2337, 0.3464], ["B", 0.0615, 0.754, 0.9831], ["O", 0.6071, 0.899, 0.3712], ["O", 0.4294, 0.5338, 0.8893], ["B", 0.9916, 0.6926, 0.435], ["O", 0.4666, 0.1323, 0.5311], ["O", 0.2281, 0.3959, 0.6209], ["O", 0.1117, 0.0679, 0.447], ["B", 0.8806, 0.1147, 0.6925], ["Si", 0.16, 0.8865, 0.164], ["O", 0.0953, 0.7945, 0.0707], ["B", 0.9775, 0.5353, 0.3089], ["O", 0.8495, 0.8271, 0.7811], ["N", 0.1129, 0.0199, 0.1079], ["Si", 0.1994, 0.0795, 0.01], ["O", 0.699, 0.8122, 0.5299], ["O", 0.6854, 0.0907, 0.222], ["Si", 0.6048, 0.5889, 0.4207], ["O", 0.761, 0.5496, 0.6661], ["Si", 0.4369, 0.6622, 0.946], ["O", 0.8536, 0.1212, 0.5821], ["O", 0.6621, 0.6791, 0.3431], ["O", 0.6361, 0.1796, 0.6094], ["B", 0.3813, 0.8073, 0.7727], ["N", 0.1304, 0.739, 0.6847], ["N", 0.9748, 0.0704, 0.2933], ["Si", 0.3717, 0.741, 0.1844], ["B", 0.8754, 0.9116, 0.711], ["O", 0.902, 0.2093, 0.7514], ["O", 0.9972, 0.6376, 0.3326], ["O", 0.4954, 0.769, 0.23], ["Si", 0.853, 0.547, 0.7635], ["O", 0.3287, 0.0653, 0.3792], ["N", 0.8977, 0.9334, 0.1661], ["N", 0.0146, 0.7089, 0.8932], ["N", 0.5154, 0.1741, 0.3139], ["O", 0.608, 0.5185, 0.7962], ["Si", 0.3618, 0.5942, 0.3875]]}, "run_times": ["r²SCAN and HSE06 on the channel's crystal in our DFT code (4 atoms): 11 s on 16 vCPUs (Intel Xeon).", "melt, quench and vibrations of the glass with PET-MAD, 6 runs (126 atoms): 2,983 to 3,091 s each on 4 vCPUs (AMD EPYC).", "r²SCAN relaxation of the glass in our DFT code, 6 runs (126 atoms): 103 to 476 s each on 16 vCPUs (AMD EPYC).", "levels of the glass in our DFT code, once with HSE06 and twice with dielectric-dependent PBE0, 6 runs (126 atoms): 282 to 423 s each on 16 vCPUs (AMD EPYC, Intel Xeon).", "melt and quench of the insulator on the channel with PET-MAD, 10 runs (312 atoms): 1,019 to 1,693 s each on 16 vCPUs (AMD EPYC, Intel Xeon).", "r²SCAN relaxation of the stack in our DFT code, 10 runs (402 atoms): 353 to 1,371 s each on 16 vCPUs (AMD EPYC, Intel Xeon)."]}